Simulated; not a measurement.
{"formula": "Ca2Ru2Ge2C", "space_group": "C2/m", "property": "Mössbauer parameters", "of": {"nucleus": "99Ru"}, "method": {"name": "r²SCAN", "program": "dft", "known_error": "In our tests its isomer shifts missed 11 measured ones by 0.06 mm/s on average, of a range of 1.9."}, "notes": ["The parameters are for atoms at rest. Velocities are for the γ ray of 89.4 keV. The coupling is eQVzz, for the excited level's tabulated quadrupole moment Q of +231 mb (Stone, IAEA, INDC(NDS)-0833, 2021).", "The isomer shift is against Ru metal, from the density at the nucleus by a straight line that is fitted to the measured shifts of 11 sites. Four of those are complex ions, which we calculated in salts of our own choice. We haven't compared this nucleus's calculated couplings with measured ones."], "values": {"sites": {"Ru": {"isomer_shift_mm_per_s": -0.16, "quadrupole_coupling_mm_per_s": 0.17, "Vzz_1e21_V_per_m2": 2.14, "asymmetry": 0.55, "Vzz_axis": "towards a neighbouring C"}}}, "structure": {"cell": {"a": 11.036, "b": 4.144, "c": 7.148, "beta": 129.12}, "sites": [["Ca", "4i", 0.4353, 0, 0.7048], ["Ru", "4i", 0.1977, 0, 0.0893], ["Ge", "4i", 0.1582, 0, 0.7087], ["C", "2a", 0, 0, 0]], "relaxed_in": "r²SCAN", "starting_structure": "a calculated one from the Alexandria database"}, "ground_state": {"method": "r²SCAN", "program": "dft", "energy_above_hull_meV_per_atom": 0, "magnetic_order": "none"}, "notes_on_the_results": {"notes": ["By Löwdin's projections, Ru's d orbitals hold 7.34 electrons, and dxy + dx²−y² − (dxz + dyz)/2 − dz² is +0.28, with z along the axis of Vzz. These counts move charge from anions to cations, so they compare only between sites with like neighbours, and to about 0.03 electron. A positive imbalance makes Vzz more positive, but uneven p orbitals, which aren't counted, often outweigh it."]}, "run_times": {"this_property": ["r²SCAN single point with electric field gradients, 2 runs (7 atoms): 16 s (1,512 k-points) and 27 s (3,200 k-points) on 16 vCPUs (AMD EPYC).", "r²SCAN single point (7 atoms, 720 k-points): 14 s on 16 vCPUs (AMD EPYC).", "Together these used 15 vCPU-minutes."]}}